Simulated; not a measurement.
{"formula": "Ba4TiN4", "space_group": "P-1", "property": "point defect", "of": {"defect": "interstitial Ba"}, "method": {"name": "r²SCAN supercell at one k-point, searched from several starting structures in PBEsol, relaxed in VASP, given its energies by single points in our DFT code, corrected for its size, and set against HSE06's band edges", "program": "VASP 6.6.1 for the supercells' structures, with our DFT code for their energies, our DFT code for the band edges and the permittivity, and pydefect 0.10.1 for the correction", "known_error": "This sort of defect wasn't checked systematically, but donors' levels deeper than 0.1 eV were 0.4 eV from measured ones on average, and anion vacancies' 0.6 eV; formation energies were 0.5 eV off for Schottky and Frenkel pairs, nearly all in halides, and a like calculation of neutral oxygen vacancies was 0.8 eV off. All those tests but the oxygen vacancies' had VASP's energies for the supercells, and not our DFT code's. The cells weren't relaxed again in our DFT code, which would usually change the energies only slightly. A capture's relaxation and emission peak are more sensitive to that."}, "notes": ["Charges from +2 to 0 were calculated, in a supercell of 54 atoms whose images lie 10.7 Å apart. There, at one mean-value k-point, away from Γ, VASP relaxed seven defect structures with PBEsol, and then, with r²SCAN, the best at each charge that the defect held. A relaxation stops, often at its first step in the second functional, once it is predicted to gain under 4 meV more in the first or 8 meV in the second, and that gain is counted. One that runs out of steps may have up to 50 meV left. The size correction (after Kumagai and Oba) uses a static permittivity of 21 to 31 by axis.", "Only its likeliest places were calculated, so a lower one may have been missed. Only the nearest neighbours are listed, so longer bonds may be left out.", "The remaining notes are on the crystal's structure and ground state.", "The gap in r²SCAN is typically 20 to 30% too narrow, by our tests."], "caution": "Some of these results are doubtful; see the notes after them.", "values": {"host_band_gap_eV": 1.67, "stable_charges": [2, 1, 0], "further_charges_may_be_stable": true, "transition_levels": [{"charges": "+2/+1", "above_valence_band_eV": 1.03, "below_conduction_band_eV": 0.64}, {"charges": "+1/0", "above_valence_band_eV": null, "below_conduction_band_eV": null}], "formation_energy_with_fermi_level_at_valence_band_top_eV": {"+2": 0.85, "+1": 1.88, "0": null}, "formation_energy_with_fermi_level_in_mid_gap_eV": 2.52, "growth_for_these_energies": {"chemical_potentials_from_elements_at_0_K_eV": {"Ba": -0.55}, "in_equilibrium_with": ["the phases into which the crystal would decompose, in its place", "solid Ba₁₂N₇ from our own calculations", "solid BaN₂ from the Materials Project"]}, "unpaired_electrons": {"+2": 0, "+1": 1}, "capture_of_a_carrier": {"charge_before": 1, "captures": "hole", "zero_phonon_line_eV": 1.03, "relaxation_energy_eV": 0.4, "mean_phonon_energy_meV": 33, "huang_rhys_factor": 12.2, "classical_barrier_to_nonradiative_capture_eV": 0.25, "emission_peak_if_radiative_eV": 0.63, "emission_width_at_300_K_eV": 0.36}}, "structure": {"cell": {"a": 6.716, "b": 6.79, "c": 9.646, "alpha": 72.2, "beta": 79.42, "gamma": 66}, "sites": [["Ba", "2i", 0.2114, 0.005, 0.0617], ["Ba", "2i", 0.2471, 0.7304, 0.4604], ["Ba", "2i", 0.2697, 0.0766, 0.6542], ["Ba", "2i", 0.2914, 0.5245, 0.8797], ["Ti", "2i", 0.2312, 0.3381, 0.2562], ["N", "2i", 0.035, 0.1746, 0.3177], ["N", "2i", 0.0755, 0.6388, 0.1373], ["N", "2i", 0.4004, 0.3141, 0.4113], ["N", "2i", 0.4591, 0.1807, 0.1267]], "relaxed_in": "r²SCAN", "starting_structure": "a calculated one from the Materials Project"}, "ground_state": {"method": "r²SCAN", "program": "our DFT code", "energy_above_hull_meV_per_atom": 44, "magnetic_order": "none"}, "notes_on_the_results": {"notes": ["Aligned by the mean electrostatic potential, HSE06's valence-band top lies 0.43 eV below r²SCAN's, and its conduction-band bottom 0.16 eV above r²SCAN's, whose gap is 1.09 eV with the supercell's settings. Unless it is said below, a deep level stays put while those edges move, so its depth changes by that edge's shift.", "The formation energies and levels are from single points in our DFT code with r²SCAN, at the same k-point, on the structures that VASP relaxed: the perfect cell's and the defect's at charges of +2, +1 and 0. The elements' energies are our DFT code's too, as the chemical potentials are. The structures, the spins, the orbitals that decide which states count, the band masses and the relaxation that follows a capture are VASP's. So are r²SCAN's own gap and band edges above.", "The level (+1/0) isn't given: a further electron may well be held like the one before it, but this method can't show how deeply. It isn't known whether the defect can turn negative.", "At a charge of +2, it has 4 N at 2.63 to 2.89 Å, 2 Ti at 2.77 to 3.18 Å and 2 Ba at 3.11 to 3.19 Å, and 2 Ba atoms have moved 0.6 to 0.7 Å away from it. At a charge of +1, with one unpaired electron and 59% of the atoms' spin on four Ba, it has 4 N at 2.64 to 2.88 Å, 1 Ti at 2.78 Å and 2 Ba at 3.06 to 3.19 Å, and 2 Ba atoms have moved 0.7 Å away from it.", "By these energies the crystal can't form from N₂ at 1000 K and 1 bar (−1.03 eV for N), so, of the growths that its competing phases allow, the one that needs the least of that gas is taken, whether or not it is the best. These energies put the crystal 44 meV per atom above its competing phases of other formulas, so it is taken as level with them, which narrows the chemical potentials' range or fixes them. From its element at 0 K, whatever else that would form, it costs 0.55 eV less.", "At a charge of +1 the defect can capture a hole from the valence-band top, which frees 1.03 eV. The atoms then move, by 3.9 amu^½ Å in mass-weighted distance, and give 0.40 eV to phonons, so the emission peaks at 0.63 eV. Of that relaxation, 0.16 eV is the correction for the cell's size, mostly for the ions' polarisation beyond it. The motion and its forces are only those within the cell. By the forces that set off that motion, the phonons' mean energy is 33 meV, and so the Huang–Rhys factor is 12. That makes the band 0.27 eV wide at half its height in the cold, and 0.36 eV at 300 K. The two states' parabolas cross 0.25 eV up, which is the classical barrier to capture without light. Any error in HSE06's gap passes into these energies. Stiff modes rule the phonons' mean energy, so the Huang–Rhys factor is a lower bound. In our tests in GaN, this method's emission peaks were 0.15 to 0.9 eV too low.", "These further numbers aren't settled. By r²SCAN's own states, at +2, +1 and 0, (+1/0) lies 0.27 eV inside the conduction band. A carrier in a wide orbital is counted from its band edge there, and moves with it from r²SCAN to HSE06. The energy of so spread an electron depends on the cell. At its one k-point, the perfect crystal's lowest empty level lies 0.22 eV above the conduction-band bottom.", "These numbers aren't settled, and are only for information. With the Fermi level at the valence-band top, the formation energy came out at 3.54 eV or less at a charge of 0. A bound isn't a run's energy, but that of the next charge with a weakly bound carrier added."]}, "run_times": {"this_property": ["Our DFT code, r²SCAN single point (18 atoms, 24 k-points): 18 s on 4 vCPUs (Intel Xeon).", "Our DFT code, HSE06 single point with band energies (18 atoms, 48 k-points, bands at 1 k-point): 2.6 min on 32 vCPUs (Intel Xeon).", "Our DFT code, r²SCAN single point with band energies (18 atoms, 60 k-points, bands at 4 k-points): 10 s on 16 vCPUs (Intel Xeon).", "Our DFT code, r²SCAN DFPT Γ-point phonons, permittivity and Born charges with their ground state (18 atoms, 75 k-points, further k-points of its own for the field's response): 91 s on 16 vCPUs (AMD EPYC).", "pydefect, finite-size charge corrections, 9 runs: 3 to 4 s each on 4 vCPUs (Intel Xeon), summing to 29 s.", "Our DFT code, r²SCAN single point, 4 runs (1 k-point): from 18 s (54 atoms) to 44 s (55 atoms, charged cell) on 4 vCPUs (Intel Xeon), summing to 2.2 min.", "Its runs, timed or not, include those on the perfect crystal, and any on an element, but not those behind its hull of competing phases."]}}